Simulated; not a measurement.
{"formula": "YbCu3Fe4O12", "space_group": "Im-3", "property": "electric field gradients and quadrupole couplings", "method": {"name": "r²SCAN+U (U = 3 eV on Cu and 2.5 eV on Fe)", "program": "dft", "known_error": "In our tests on 74 crystals, none a known magnet or with a U, 83 quadrupole couplings lay typically 10% from the measured ones, but small ones can be far off, and in four salts with nearly degenerate d orbitals Fe's Mössbauer splittings were mostly 1.6 to 3 times too large."}, "notes": ["The gradients are for atoms at rest. Vzz is the tensor's principal value of largest size. A coupling is the size of eQVzz/h, for the isotope's tabulated quadrupole moment Q (Stone, IAEA, INDC(NDS)-0833, 2021).", "Spin–orbit coupling is left out, which can move the gradients at and beside Yb. In our tests it moved some heavy elements' by next to nothing, and Bi's in Bi₂Se₃ by over half.", "The remaining notes are on the crystal's structure and ground state.", "The measured crystal that matches it was made under high pressure, and may be only metastable at normal pressure.", "r²SCAN binds trivalent Yb too weakly, by about 0.6 eV for each Yb atom beyond its usual error, and divalent YbCl₂ by 0.4, in our tests against measurement. It also puts Yb's filled 4f levels too high, which narrows the gap of a compound of divalent Yb or closes it.", "r²SCAN+U can choose the wrong magnetic order, or give one to a crystal that really has none."], "caution": "Some of these results are doubtful; see the notes after them.", "structure": {"cell": {"a": 7.359}, "sites": [["Yb", "2a", 0, 0, 0], ["Cu", "6b", 0, 0.5, 0.5], ["Fe", "8c", 0.25, 0.25, 0.25], ["O", "24g", 0, 0.1652, 0.3075]], "relaxed_in": "r²SCAN+U (U = 3 eV on Cu and 2.5 eV on Fe)", "starting_structure": "a measured one from the Crystallography Open Database"}, "values": {"sites": {"Yb": {"Vzz_1e21_V_per_m2": null}, "Cu": {"Vzz_1e21_V_per_m2": -13.0, "asymmetry": 0.31, "Vzz_axis": "along ⟨100⟩", "isotope": "63Cu", "quadrupole_coupling_size_MHz": 69.2, "highest_NQR_line_MHz": 35.1}, "Fe": {"Vzz_1e21_V_per_m2": -0.99, "asymmetry": 0.3}, "O": {"Vzz_1e21_V_per_m2": 8.32, "asymmetry": 0.98, "isotope": "17O", "quadrupole_coupling_size_MHz": 5.15, "highest_NQR_line_MHz": 1.37}}}, "ground_state": {"method": "r²SCAN+U", "program": "dft", "energy_above_hull_meV_per_atom": 59, "magnetic_order": "ferrimagnetic", "kind_of_order_is_decided_in_this_method": false}, "notes_on_the_results": {"notes": ["In 10²¹ V/m², Vzz comes out as −11.6 (asymmetry 0.68) at Yb. That isn't given as a value, since the f shell may be partly filled, and this calculation can't be relied on for which of its orbitals are filled.", "By Löwdin's projections, Cu's d orbitals hold 9.22 electrons, and dxy + dx²−y² − (dxz + dyz)/2 − dz² is −0.68, with z along the axis of Vzz. These counts move charge from anions to cations, so they compare only between sites with like neighbours, and to about 0.03 electron. A positive imbalance makes Vzz more positive, but uneven p orbitals, which aren't counted, often outweigh it.", "At Fe and O, a coarser mesh of k-points may change the gradient by up to a quarter, or by 0.04 × 10²¹ V/m² where it is small.", "The gradients are those of the magnetic state, whose order, uneven filling of the orbitals or slight distortion can give a site a gradient or an asymmetry that the structure's symmetry forbids. Where it makes a site's atoms differ, the largest is given. Vzz runs from −13.0 to −12.4 at Cu, from −11.6 to −11.0 at Yb and from +7.96 to +8.32 at O. An NQR line leaves out the hyperfine field of that order, which would split it.", "Where the asymmetry is near 1, Vzz's sign and axis say little.", "The remaining notes are on the crystal's structure and ground state.", "The magnetic order is undecided, since the runs disagree on how the lowest states rank.", "In its magnetic order, a distortion shifts atoms by up to 0.01 Å, which is averaged out in the structure that is given.", "The electrons with a U may settle in several states, and the search for others didn't end, so a lower one may have been missed.", "The ground state's Fermi level lies about 0.1 eV below a gap of about 0.8 eV, with 2 holes between them for every 40 atoms.", "The crystal comes out as a metal with its U, which suits insulators: a U favours moments, and an order of charges or orbitals that would open a gap can be missed.", "A further run with spin–orbit coupling ended with markedly other moments than the ground state's, which may or may not be the coupling's doing."]}, "run_times": {"this_property": ["r²SCAN+U single point with electric field gradients, 2 runs (40 atoms, spin-polarised): 7.7 min (128 k-points) and 17 min (250 k-points) on 16 vCPUs (AMD EPYC).", "r²SCAN+U single point with electric field gradients, with its SCF unconverged (40 atoms, 128 k-points, spin-polarised): 13 min on 16 vCPUs (AMD EPYC).", "r²SCAN+U single point (40 atoms, 250 k-points, spin-polarised): 17 min on 16 vCPUs (AMD EPYC).", "Together these used 15 vCPU-hours."]}}